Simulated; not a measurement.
{"formula": "Ca3SbBO3", "space_group": "P6_3/mmc", "property": "point defect", "of": {"defect": "O vacancy"}, "method": {"name": "r²SCAN supercell at one k-point, searched from several starting structures in PBEsol, corrected for its size, and set against HSE06's band edges", "program": "VASP 6.6.1, with our DFT code for the band edges and the permittivity, and pydefect 0.10.1 for the correction", "known_error": "Seven anion vacancies' levels were 0.6 eV from measured ones on average; formation energies were 0.5 eV off for Schottky and Frenkel pairs, nearly all in halides, and a like calculation of neutral oxygen vacancies was 0.8 eV off."}, "notes": ["Charges from +2 to −2 were calculated, in a supercell of 64 atoms whose images lie 10.3 Å apart. There, at one mean-value k-point, away from Γ, VASP relaxed eight defect structures with PBEsol, and then, with r²SCAN, the best at each charge that the defect held. A relaxation stops, often at its first step in the second functional, once it is predicted to gain under 4 meV more in the first or 8 meV in the second, and that gain is counted. One that runs out of steps may have up to 50 meV left. The size correction (after Kumagai and Oba) uses a static permittivity of 10.0 to 13.8 by axis.", "O₂ is taken as no richer than at 1000 K and 1 bar, and all else is at 0 K.", "The remaining notes are on the crystal's structure and ground state.", "The gap in r²SCAN is typically 20 to 30% too narrow, by our tests.", "With spin–orbit coupling a gap in r²SCAN is usually too narrow, so it needn't be nearer the real one than the gap without."], "values": {"host_band_gap_eV": 2.89, "stable_charges": [2, 1, 0], "transition_levels": [{"charges": "+2/+1", "above_valence_band_eV": 0.42, "below_conduction_band_eV": 2.48}, {"charges": "+1/0", "above_valence_band_eV": 0.77, "below_conduction_band_eV": 2.13}], "formation_energy_with_fermi_level_at_valence_band_top_eV": {"+2": 0.41, "+1": 0.83, "0": 1.59, "-1": 4.59, "-2": 7.9}, "formation_energy_with_fermi_level_in_mid_gap_eV": 1.59, "growth_for_these_energies": {"favours_the_defect": "most", "chemical_potentials_from_elements_at_0_K_eV": {"O": -5.03}, "in_equilibrium_with": ["solid CaB₆ from the Materials Project", "solid Ca₄Sb₂O from the Materials Project", "solid CaO from the Materials Project"]}, "opposite_growth": {"chemical_potentials_from_elements_at_0_K_eV": {"O": -4.1}, "in_equilibrium_with": ["elemental Sb", "solid Ca₃(BO₃)₂ from the Materials Project", "solid CaO from the Materials Project"], "adds_to_formation_energy_eV": 0.93}, "unpaired_electrons": {"+2": 0, "+1": 1, "0": 0}, "capture_of_a_carrier": {"charge_before": 1, "captures": "electron", "zero_phonon_line_eV": 2.13, "relaxation_energy_eV": 0.95, "mean_phonon_energy_meV": 76, "huang_rhys_factor": 12.5, "classical_barrier_to_nonradiative_capture_eV": 0.36, "emission_peak_if_radiative_eV": 1.18, "emission_width_at_300_K_eV": 0.67}}, "structure": {"cell": {"a": 5.132, "c": 12.781}, "sites": [["Ca", "2b", 0, 0, 0.25], ["Ca", "4f", "1/3", "2/3", 0.6135], ["Sb", "2a", 0, 0, 0], ["B", "2c", "1/3", "2/3", 0.25], ["O", "6h", 0.4879, 0.9758, 0.25]], "relaxed_in": "r²SCAN", "starting_structure": "a calculated one, made by putting other elements into a structure from the Materials Project or the Crystallography Open Database and relaxing it with the learned potential PET-OMat"}, "ground_state": {"method": "r²SCAN", "program": "our DFT code", "energy_above_hull_meV_per_atom": 0, "magnetic_order": "none"}, "notes_on_the_results": {"notes": ["Aligned by the mean electrostatic potential, HSE06's valence-band top lies 0.21 eV below r²SCAN's, and its conduction-band bottom 0.16 eV above r²SCAN's, whose gap is 2.53 eV with the supercell's settings. These values leave out spin–orbit coupling, which narrows the ground state's gap by 0.16 eV. Unless it is said below, a deep level stays put while those edges move, so its depth changes by that edge's shift.", "No negative state was found to be stable in the gap (though the crossing (0/−1) lies only 0.11 eV inside the conduction band).", "At a charge of +2, its nearest B (at first 1.37 Å away) moves about 0.4 Å outwards. At a charge of +1, with one unpaired electron and 44% of the atoms' spin on one B, its nearest B (at first 1.37 Å away) moves by under 0.05 Å on average. At a charge of 0, its nearest B (at first 1.37 Å away) moves about 0.2 Å inwards.", "At a charge of +1 the defect can capture an electron from the conduction-band bottom, which frees 2.13 eV. The atoms then move, by 2.4 amu^½ Å in mass-weighted distance, and give 0.95 eV to phonons, so the emission peaks at 1.18 eV. Of that relaxation, 0.21 eV is the correction for the cell's size, mostly for the ions' polarisation beyond it. The motion and its forces are only those within the cell. By the forces that set off that motion, the phonons' mean energy is 76 meV, and so the Huang–Rhys factor is 12. That makes the band 0.63 eV wide at half its height in the cold, and 0.67 eV at 300 K. The two states' parabolas cross 0.36 eV up, which is the classical barrier to capture without light. Any error in HSE06's gap passes into these energies. Stiff modes rule the phonons' mean energy, so the Huang–Rhys factor is a lower bound. In our tests in GaN, this method's emission peaks were 0.15 to 0.9 eV too low.", "At a charge of −1 and −2, where it isn't stable, the last carriers may be the band's own, which only so small a cell holds near the defect. HSE06 often makes so wide a gap too narrow, by a few tenths of an eV or, in the widest, by over 2 eV, so levels may lie further from one edge or both than is given, and one just inside the true gap may be missed. The edges' error also passes into the formation energies of charged states, and of those with a shallow or localised carrier."]}, "run_times": {"this_property": ["Our DFT code, r²SCAN single point (16 atoms, 50 k-points): 10 s on 4 vCPUs (Intel Xeon).", "Our DFT code, HSE06 single point with band energies (16 atoms, 50 k-points, bands at 1 k-point): 49 s on 16 vCPUs (Intel Xeon).", "Our DFT code, r²SCAN single point with band energies (16 atoms, 108 k-points, bands at 4 k-points): 16 s on 4 vCPUs (Intel Xeon).", "Our DFT code, r²SCAN DFPT Γ-point phonons, permittivity and Born charges with their ground state (16 atoms, 81 k-points, further k-points of its own for the field's response): 46 s on 16 vCPUs (AMD EPYC).", "pydefect, finite-size charge corrections, 12 runs: 2 to 3 s each on 4 vCPUs (AMD EPYC), summing to 26 s.", "Its runs, timed or not, include those on the perfect crystal, and any on an element, but not those behind its hull of competing phases."]}}